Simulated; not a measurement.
{"formula": "La10Si8O3", "space_group": "P6/mmm", "property": "phonon-limited electrical resistivity", "method": {"name": "An attempt at harmonic phonons and their coupling to the electrons by linear response in r²SCAN, without spin–orbit coupling", "program": "dft", "known_error": "In our tests, several metals that have been made had an imaginary phonon in PBEsol, and of the 48 that didn't, three had one in r²SCAN."}, "values": {"resistivity_300K_microohm_cm": null}, "structure": {"cell": {"a": 10.982, "c": 4.679}, "sites": [["La", "1a", 0, 0, 0], ["La", "3g", 0.5, 0, 0.5], ["La", "6l", 0.2097, 0.4194, 0], ["Si", "2d", "1/3", "2/3", 0.5], ["Si", "6k", 0.2172, 0, 0.5], ["O", "3f", 0.5, 0, 0]], "relaxed_in": "r²SCAN", "starting_structure": "a measured one from the Crystallography Open Database"}, "ground_state": {"method": "r²SCAN", "program": "dft", "energy_above_hull_meV_per_atom": 8, "magnetic_order": "none"}, "notes_on_the_results": {"notes": ["No value is given. In r²SCAN it has an imaginary harmonic phonon, of 9.2i meV at Γ. The crystal may distort, or be held by its atoms' own motion, or the functional may be wrong. Over the two modes of that frequency, O has 94% of the atoms' mean square displacement. That displacement is 100% in the plane of a and b. Of the mean square motion between O and its nearest neighbours (La), nearly all is across the bonds. The run stops at the first phonon past about 2.5i meV, so any that it hadn't reached may be more strongly imaginary."]}, "run_times": {"this_property": ["r²SCAN single point (21 atoms, 45 k-points): 14 s on 4 vCPUs (AMD EPYC).", "r²SCAN single point (21 atoms, 275 k-points): 16 s on 16 vCPUs (AMD EPYC).", "r²SCAN relaxation (21 atoms, 128 k-points, 2 steps): 12 s on 16 vCPUs (AMD EPYC).", "r²SCAN DFPT electron–phonon coupling with its ground state, Boltzmann resistivity and Eliashberg equations, stopped early after an imaginary phonon (21 atoms, 96 k-points, 12-point q-mesh): 24 min on 60 vCPUs (Intel Xeon).", "Together these used 24 vCPU-hours."]}}